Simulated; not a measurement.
{"formula": "CuAlO2", "space_group": "P6_3/mmc", "property": "elastic stiffness", "method": {"name": "r²SCAN, from the stresses under strains of about 1% with the atoms relaxed, at 0 K", "program": "dft", "known_error": "In our tests of r²SCAN on semiconductors and insulators without moments, the bulk modulus was typically 6% from the measured one (167 crystals), and the shear modulus 4%, mostly too high (57)."}, "notes": ["The constants are the independent ones, in Voigt's notation, with x along a and y in the plane of a and b.", "The first three moduli are a polycrystal's, as Hill's means of Reuss's and Voigt's bounds, and they give the sound speeds and the Debye temperature. The hydrostatic bulk modulus is a single crystal's, in the limit of zero pressure. The minimum conductivity is Cahill's estimate of what vibrations alone would carry in the same solid fully disordered, at high temperature, and isn't the crystal's.", "An elastically stable crystal can still have unstable vibrations.", "The remaining notes are on the crystal's structure and ground state.", "r²SCAN puts Cu's and Ag's filled d levels too high, so such a compound's gap is typically 0.8 to 1.5 eV too narrow, and can close."], "caution": "Some of these results are doubtful; see the notes after them.", "structure": {"cell": {"a": 2.845, "c": 11.295}, "sites": [["Cu", "2c", "1/3", "2/3", 0.25], ["Al", "2a", 0, 0, 0], ["O", "4f", "1/3", "2/3", 0.0853]], "relaxed_in": "r²SCAN", "starting_structure": "a measured one from the Crystallography Open Database"}, "values": {"bulk_modulus_GPa": 188, "shear_modulus_GPa": 88.5, "young_modulus_GPa": 229, "poisson_ratio": 0.3, "elastically_stable": true, "elastic_constants_GPa": {"C11": 319, "C12": 81.4, "C13": 90.9, "C33": 599, "C44": 41.8}, "density_g_per_cm3": 5.14, "hydrostatic_bulk_modulus_GPa": 181, "bulk_modulus_bounds_GPa": [181, 196], "shear_modulus_bounds_GPa": [71.5, 105], "universal_anisotropy_index": 2.5, "bulk_over_shear_modulus": 2.13, "young_moduli_along_x_y_z_GPa": [290, 290, 558], "linear_compressibilities_along_x_y_z_per_TPa": [2.27, 2.27, 0.98], "longitudinal_sound_speed_km_per_s": 7.72, "transverse_sound_speed_km_per_s": 4.15, "mean_sound_speed_km_per_s": 4.63, "debye_temperature_K": 642, "minimum_lattice_thermal_conductivity_W_per_m_K": 1.9}, "measured": ["Measured on CuAlO2 (R-3m): bulk modulus 200 GPa (high-pressure X-ray diffraction).", "Measured on CuAlO2 (rhombohedral, R-3m): density 5.104 g/cm³ (X-ray).", "Measured on CuAlO2 (delafossite, R-3m): density 5.06 g/cm³."], "ground_state": {"method": "r²SCAN", "program": "dft", "energy_above_hull_meV_per_atom": 0, "magnetic_order": "none"}, "notes_on_the_results": {"notes": ["The crystal is so anisotropic that its polycrystal's shear modulus, and what follows from that, is only a rough guide."]}, "run_times": {"this_property": ["r²SCAN relaxation in a fixed cell for the elastic constants, 2 runs (8 atoms, 300 k-points, 3 steps): 17 to 18 s each on 4 vCPUs (AMD EPYC).", "r²SCAN relaxation in a fixed cell for the elastic constants, 2 runs (8 atoms, 300 k-points, 4 steps): 6 to 12 s each on 16 vCPUs.", "Together these used 7.1 vCPU-minutes."]}}